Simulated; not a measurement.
{"formula": "CrCo2Os", "space_group": "Cmcm", "property": "relaxed structure and formation energy", "method": {"name": "r²SCAN", "program": "dft", "known_error": "On magnetic metals in our tests, it missed measured formation enthalpies by 0.08 eV per atom and volumes by 2% on average. Its competing phases and elements may have used any of our builds. Put on one zero, their energies agreed within 0.13 meV per atom in nine of ten, but about one magnetic run in fifty ended in another state."}, "notes": ["A learned potential took the relaxation's first steps, and DFT finished it. No distortion of lower symmetry was looked for, except any that an order of spins or orbitals brings, so the crystal may be unstable against one.", "The values with spin–orbit coupling rest on a further run, with no atom moved and the spins started along c. All the others leave it out.", "The hull is built from a list of measured and predicted phases of these elements, in the same method. Most of those were relaxed by a learned potential and then loosely by DFT, which in a few left the potential's cell as it was.", "In our tests the cohesive energies of 22 transition metals missed by 0.4 eV per atom on average, and a compound carries its elements' errors in proportion.", "The states at the Fermi level are averaged over about 0.1 eV.", "Our list of phases has no other structure of this formula, so none was compared.", "r²SCAN puts the magnetic metals Cr, Fe and Co too low in energy beside many of their compounds, so one that has been made can seem unstable, most of all where that element is among its competing phases. In our tests, the formation energies of CoSb, Co₂P, Zr₂Co, HfCo₂, FeGe, FeSi and Cr₃Si lay about 0.1 to 0.2 eV per atom above measured ones, but those of Pt's alloys with Cr or Fe (CrPt₃, FePt, FePt₃ and Fe₃Pt) lay about as far below.", "r²SCAN can give a metal moments that are too large, or that the real one lacks, and can choose the wrong order."], "structure": {"cell": {"a": 5.165, "b": 8.951, "c": 4.126}, "sites": [["Cr", "4c", 0, 0.1659, 0.25], ["Co", "8g", 0.2513, 0.9206, 0.25], ["Os", "4c", 0, 0.6654, 0.25]], "relaxed_in": "r²SCAN", "before_relaxation": {"source": "a calculated one from the Open Quantum Materials Database", "space_group": "Cmcm", "cell": {"a": 5.049, "b": 8.921, "c": 4.069}, "sites": [["Cr", "4c", 0, 0.1641, 0.25], ["Co", "8g", 0.2472, 0.9204, 0.25], ["Os", "4c", 0, 0.6672, 0.25]]}}, "values": {"formation_energy_eV_per_atom": 0.112, "energy_above_hull_meV_per_atom": 112, "cohesive_energy_eV_per_atom": 5.15, "band_gap_eV": 0.0, "states_at_fermi_level_per_eV_per_atom": 0.55, "unenhanced_sommerfeld_coefficient_mJ_per_K2_per_mol_of_atoms": 1.3, "density_g_per_cm3": 12.54, "volume_Å3_per_atom": 11.92, "magnetic_order": "ferrimagnetic", "kind_of_order_is_decided_in_this_method": true, "net_moment_μB_per_formula_unit": 0.83, "formation_energy_with_spin_orbit_eV_per_atom": 0.112, "band_gap_with_spin_orbit_eV": 0.0, "states_at_fermi_level_with_spin_orbit_per_eV_per_atom": 0.57, "dimensions_of_bonding": 3, "is_polar": false, "nearest_neighbours_Å": {"Co–Co": 2.5, "Co–Os": 2.54, "Cr–Co": 2.55}, "neighbours": {"Cr": "8 Co (2 at 2.55, 4 at 2.56 and 2 at 2.62 Å) and 4 Os (2 at 2.56 and 2 at 2.58 Å) [anticuboctahedron]", "Co": "4 Co (2 at 2.50, 1 at 2.57 and 1 at 2.60 Å), 4 Os (1 at 2.54, 2 at 2.55 and 1 at 2.63 Å) and 4 Cr (1 at 2.55, 2 at 2.56 and 1 at 2.62 Å) [anticuboctahedron]", "Os": "8 Co (2 at 2.54, 4 at 2.55 and 2 at 2.63 Å) and 4 Cr (2 at 2.56 and 2 at 2.58 Å) [anticuboctahedron]"}, "shortest_distances_of_other_pairs_Å": {"Os–Os": 3.61, "Cr–Cr": 3.62}, "lowest_mixture_of_other_formulas": [{"formula": "Co", "share_of_atoms": 0.5}, {"formula": "Cr", "share_of_atoms": 0.25}, {"formula": "Os", "share_of_atoms": 0.25}], "energy_above_that_mixture_meV_per_atom": 112}, "notes_on_the_results": {"notes": ["The formation energy is relative to antiferromagnetic bcc Cr, ferromagnetic fcc Co (lower in r²SCAN than its usual form) and hcp Os.", "The relaxed crystal is itself among the listed phases, one from OQMD."]}, "run_times": {"relaxation_and_ground_state": ["The learned potential PET-OMat, first guess at the structure, which DFT may not use (8 atoms): 14 s on 4 vCPUs (AMD EPYC).", "r²SCAN single point, 6 runs (8 atoms, spin-polarised): from 57 s (96 k-points) to 4.2 min (336 k-points, light settings) on 4 vCPUs (Intel Xeon), summing to 14 min.", "r²SCAN single point, 3 runs (16 atoms, 180 k-points, spin-polarised, light settings): 39 to 67 s each on 16 vCPUs (Intel Xeon), summing to 2.8 min.", "r²SCAN relaxation, 5 runs (8 atoms): from 11 s (420 k-points, 7 steps) to 25 s (1,000 k-points, spin-polarised, 4 steps) on 16 vCPUs (Intel Xeon), summing to 80 s.", "r²SCAN single point, 24 runs: from 9 s (8 atoms, 360 k-points, light settings) to 2.3 min (8 atoms, 360 k-points, spin-polarised, light settings) on 4 vCPUs (Intel Xeon), summing to 21 min.", "r²SCAN single point, 7 runs (spin-polarised): from 13 s (8 atoms, 1,000 k-points) to 41 s (16 atoms, 180 k-points, light settings) on 16 vCPUs (Intel Xeon), summing to 2.7 min.", "r²SCAN relaxation (8 atoms, 441 k-points, spin-polarised, 9 steps): 3.3 min on 16 vCPUs (Intel Xeon).", "r²SCAN single point with band energies (8 atoms, 1,000 k-points, bands at 382 k-points, spin-polarised): 26 s on 16 vCPUs (Intel Xeon).", "r²SCAN single point with density of states (8 atoms, 216 k-points, 1,728-point k-mesh for the density of states, spin-polarised): 13 s on 16 vCPUs (Intel Xeon).", "r²SCAN+SOC single point with density of states (8 atoms, 216 k-points, 1,728-point k-mesh for the density of states): 50 s on 16 vCPUs (Intel Xeon).", "Together these used 5.4 vCPU-hours."]}}